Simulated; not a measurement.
{"material": "ErSb on GaN(000-1)", "family": "contacts to nitride semiconductors", "design": {"semiconductor": "GaN", "face": "(000-1)", "contact": "ErSb"}, "name": "ErSb on GaN(000-1)", "semiconductor": "GaN", "semiconductor_face": "(000-1)", "contact": "ErSb", "contact_structure": "rock salt", "contact_space_group": "Fm-3m", "spin": "none, so any magnetic order is left out", "terminating_element": null, "segregated_element": null, "method": "Periodic cells of alternating semiconductor and contact, each with two interfaces and its own orientation of the contact, which takes the strain. The learned potential PET-MAD chose each cell's endings and arrangement. Our DFT code then relaxed all but the semiconductor's middle in r²SCAN (PAW, 480 eV). That build's own runs of the bulk crystals set its energies and levels against tables of the crystals' lattices, energies of formation and HSE06 band edges. A barrier joins r²SCAN's Fermi level to the bulk's HSE06 band edges through the electrostatic potential in that middle, with spin–orbit coupling in the valence edge. It is the named face's, and the interface energy is the mean of that face's and the opposite one's. The interface energy is against the bulk semiconductor and the strained contact, whose strain energy is the learned potential's, at the chemical potentials given, which are in the middle of any range that is left free, and against the pure element for any added atoms. That with no reservoir has each cell at the potentials that favour it least, of those that the two crystals allow. A relaxation has settled once its forces are under 0.12 eV/Å and the next step promises under 0.03 eV, or once they are under 0.35 eV/Å and two steps have gained under 0.03 eV.", "check_against_measurements": {"summary": "This method failed its comparison with measurements on such contacts. Against published electron barriers of 13 contacts on GaN and AlN, it was 1.16 eV off (root mean square), though studies of n-type and p-type layers differ by more than that among themselves. Within one study, the difference between two contacts was 1.00 eV off, which is worse than the 0.42 eV of predicting none. AlGaN₂, BN, most compounds and interface energies are unchecked. That comparison came before the search was made to favour stoichiometric faces, and a rerun of most of its cases was still worse than predicting none. The calculated gaps of GaN and AlN are 3.15 and 5.61 eV, against a measured 3.43 (Liu et al., MRS Proceedings) and 6.02 (Physical Review B 82, 075208, 2010). So these values are this method's, and aren't known to be a real contact's.", "properties": {}}, "notes": ["with one cell, the barrier is that of the arrangement found, and another search could give a different one", "on this polar face the barrier is rough, as the potential's slope in the semiconductor's middle is followed in a straight line to the face", "the 4f electrons of Er are held in the core, as for a trivalent atom", "every interface is clean and at 0 K; the search lets the outer 3 to 4 Å of each crystal mix, which for a reactive metal can take up most or all of the contact, as that may be only 11 Å thick", "the search is short and can miss the lowest arrangement, and the barriers have no image lowering or band bending", "the k-mesh is shifted to leave out the zone's centre, so states at a band's very edge aren't sampled; a negative barrier means that the Fermi level lies in the band, and its size is rough", "VASP supplied the band edges' small steps from the k-mesh to the true extrema, and the spin–orbit shift", "the learned potential was given Y in place of Er", "in choosing the cells, any more or less N than a stoichiometric face has was priced at whichever end of the semiconductor's range of chemical potentials favours it least", "the search could add or remove outer atoms, so the element that meets the contact needn't be the one that usually ends this face"], "caution": "Some of these results are doubtful; see the notes after them.", "electron_barrier_eV": 0.24, "hole_barrier_eV": 2.91, "hse06_band_gap_eV": 3.15, "interface_energy_J_per_m2": 0.59, "interface_energy_with_no_reservoir_J_per_m2": 1.79, "values_are": "means over the cells", "cells_without_a_result": 0, "barrier_standard_error_eV": 0.27, "barrier_standard_error_is": "from the 0.27 eV by which such a contact's cells usually scatter", "chemical_potentials_against_the_elements_eV": {"Ga": -0.65, "N": -0.65, "Er": -1.32, "Sb": -1.32}, "cells": [{"contact_face": "(111)", "contact_strains_percent": [-2.8, -2.8], "area_angstrom2": 61.6, "formula": "Er17Ga59N63Sb12", "electron_barrier_eV": 0.24, "hole_barrier_eV": 2.91, "interface_energy_J_per_m2": 0.59, "rough_electron_barrier_at_the_opposite_face_eV": 0.63, "k_mesh": [4, 4, 1], "largest_force_eV_per_angstrom": 0.044, "relaxation_settled": true, "thickest_mixed_layer_angstrom": 1.0, "contact_atoms": 29, "contact_atoms_over_3.6_angstrom_from_the_semiconductors": 17, "structure_from_the_learned_potential": {"lattice_angstrom": [[6.377, 5.523, 0.0], [-7.971, 2.761, 0.0], [-2.33, -0.189, 35.61]], "species": ["Sb", "Sb", "Sb", "Sb", "Er", "Er", "Er", "Er", "N", "N", "N", "Ga", "N", "N", "N", "N", "Ga", "Ga", "Ga", "Ga", "Ga", "Ga", "Ga", "N", "N", "N", "N", "N", "N", "Ga", "Ga", "Ga", "N", "Ga", "Ga", "Ga", "Ga", "Ga", "Ga", "Ga", "N", "N", "N", "N", "N", "N", "N", "Ga", "Ga", "Ga", "Ga", "Ga", "Ga", "Ga", "N", "N", "N", "N", "N", "N", "N", "Ga", "Ga", "Ga", "Ga", "Ga", "Ga", "Ga", "N", "N", "N", "N", "N", "N", "N", "Ga", "Ga", "Ga", "Ga", "Ga", "Ga", "Ga", "N", "N", "N", "N", "N", "N", "N", "Ga", "Ga", "Ga", "Ga", "Ga", "Ga", "Ga", "N", "N", "N", "N", "N", "N", "N", "Ga", "Ga", "Ga", "Ga", "Ga", "Ga", "Ga", "N", "N", "N", "N", "N", "N", "N", "Ga", "Ga", "Ga", "Ga", "Ga", "Ga", "Er", "N", "N", "N", "N", "N", "N", "N", "Er", "Er", "Er", "Er", "Sb", "Sb", "Sb", "Sb", "Er", "Er", "Er", "Er", "Sb", "Sb", "Sb", "Sb", "Er", "Er", "Er", "Er"], "cartesian_positions_angstrom": [[-1.722, 5.268, -13.727], [2.232, 4.375, -13.733], [-0.515, 1.412, -13.739], [-4.786, 2.761, -13.331], [4.784, 4.61, -12.432], [1.668, 2.552, -11.422], [-1.803, 2.798, -11.418], [0.144, 5.682, -11.423], [3.214, 3.665, -10.112], [-1.596, 6.467, -10.114], [-1.618, 0.895, -10.118], [-4.781, 2.759, -10.623], [0.002, 3.678, -10.417], [1.605, 6.51, -9.948], [-6.321, 3.635, -9.947], [-3.253, 3.655, -9.949], [3.118, 5.525, -10.226], [-3.162, 5.458, -10.226], [6.42, 5.573, -10.217], [0.002, 3.678, -8.382], [1.539, 6.463, -7.998], [-6.326, 3.715, -7.997], [-3.18, 3.618, -7.999], [3.181, 5.523, -7.498], [-1.587, 8.284, -7.5], [-3.188, 5.51, -7.494], [1.545, 2.798, -7.504], [-0.009, 5.455, -7.504], [-1.534, 2.78, -7.504], [-1.596, 0.955, -8.024], [3.158, 3.657, -8.023], [-1.559, 6.421, -8.022], [-4.781, 2.757, -7.383], [-4.781, 2.76, -5.437], [-3.188, 5.52, -5.485], [-1.566, 2.771, -5.511], [-0.002, 5.492, -5.511], [0.003, -0.001, -5.486], [1.572, 2.778, -5.51], [3.188, 5.523, -5.486], [-6.384, 3.696, -4.889], [3.184, 3.678, -4.902], [-3.17, 3.679, -4.889], [-1.589, 6.439, -4.902], [-1.594, 0.924, -4.903], [0.0, 3.68, -4.871], [1.585, 6.427, -4.889], [-6.377, 3.682, -2.917], [3.188, 3.682, -2.917], [-3.188, 3.682, -2.917], [-1.594, 6.443, -2.917], [-1.594, 0.92, -2.917], [0.0, 3.682, -2.917], [1.594, 6.443, -2.917], [-4.783, 2.761, -2.277], [-3.188, 5.522, -2.277], [-1.594, 2.761, -2.277], [0.0, 5.522, -2.277], [0.0, 0.0, -2.277], [1.594, 2.761, -2.277], [3.188, 5.522, -2.277], [-4.783, 2.761, -0.32], [-3.188, 5.522, -0.32], [-1.594, 2.761, -0.32], [0.0, 5.522, -0.32], [0.0, 0.0, -0.32], [1.594, 2.761, -0.32], [3.188, 5.522, -0.32], [-6.377, 3.682, 0.32], [3.188, 3.682, 0.32], [-3.188, 3.682, 0.32], [-1.594, 6.443, 0.32], [-1.594, 0.92, 0.32], [0.0, 3.682, 0.32], [1.594, 6.443, 0.32], [-6.377, 3.682, 2.277], [3.188, 3.682, 2.277], [-3.188, 3.682, 2.277], [-1.594, 6.443, 2.277], [-1.594, 0.92, 2.277], [0.0, 3.682, 2.277], [1.594, 6.443, 2.277], [-4.783, 2.761, 2.917], [-3.188, 5.522, 2.917], [-1.594, 2.761, 2.917], [0.0, 5.522, 2.917], [0.0, 0.0, 2.917], [1.594, 2.761, 2.917], [3.188, 5.522, 2.917], [-4.779, 2.758, 4.858], [-3.178, 5.526, 4.864], [-1.598, 2.763, 4.857], [-0.007, 5.532, 4.857], [-0.008, -0.006, 4.861], [1.595, 2.769, 4.866], [3.2, 5.532, 4.86], [-6.381, 3.67, 5.477], [3.202, 3.693, 5.49], [-3.189, 3.682, 5.522], [-1.591, 6.444, 5.552], [-1.586, 0.934, 5.54], [-0.016, 3.694, 5.498], [1.594, 6.435, 5.51], [-6.399, 3.673, 7.396], [-0.014, 3.693, 7.424], [1.599, 6.411, 7.439], [3.196, 3.692, 7.422], [-3.187, 3.7, 7.459], [-1.568, 0.947, 7.491], [-1.595, 6.44, 7.51], [1.589, 2.758, 7.951], [-4.801, 2.746, 8.053], [3.208, 5.537, 8.106], [-3.215, 5.526, 8.135], [0.024, 5.5, 8.181], [-7.955, 2.769, 8.168], [-1.593, 2.802, 8.188], [-4.83, 2.662, 9.934], [3.288, 5.617, 10.029], [-3.275, 5.536, 10.086], [0.033, 5.552, 10.136], [-1.601, 8.194, 10.135], [-1.735, 2.874, 10.144], [1.484, 2.72, 10.144], [-1.635, 6.374, 10.699], [-1.532, 1.014, 10.761], [-3.366, 3.698, 10.802], [1.672, 6.424, 10.845], [3.256, 3.83, 10.832], [-6.385, 3.422, 10.993], [-0.242, 3.805, 11.234], [-4.803, 3.02, 12.619], [-1.487, 5.374, 12.677], [-0.572, 1.717, 12.696], [2.453, 4.738, 12.693], [4.917, 4.847, 14.433], [1.788, 2.25, 14.492], [-2.378, 3.319, 14.612], [0.738, 6.299, 14.582], [-3.161, 1.086, 16.426], [-7.127, 2.662, 16.364], [0.078, 3.922, 16.412], [-3.857, 5.369, 16.398], [-0.779, 1.6, 18.247], [-4.754, 3.079, 18.212], [2.447, 4.375, 18.318], [-1.445, 5.832, 18.223], [0.925, 6.382, 20.124], [4.92, 4.757, 20.124], [-2.334, 3.514, 19.965], [1.518, 2.084, 20.129]]}, "structure_relaxed_in_r2scan": {"lattice_angstrom": [[6.377, 5.523, 0.0], [-7.971, 2.761, 0.0], [-2.187, -0.498, 35.322]], "species": ["Sb", "Sb", "Sb", "Sb", "Er", "Er", "Er", "Er", "N", "N", "N", "Ga", "N", "N", "N", "N", "Ga", "Ga", "Ga", "Ga", "Ga", "Ga", "Ga", "N", "N", "N", "N", "N", "N", "Ga", "Ga", "Ga", "N", "Ga", "Ga", "Ga", "Ga", "Ga", "Ga", "Ga", "N", "N", "N", "N", "N", "N", "N", "Ga", "Ga", "Ga", "Ga", "Ga", "Ga", "Ga", "N", "N", "N", "N", "N", "N", "N", "Ga", "Ga", "Ga", "Ga", "Ga", "Ga", "Ga", "N", "N", "N", "N", "N", "N", "N", "Ga", "Ga", "Ga", "Ga", "Ga", "Ga", "Ga", "N", "N", "N", "N", "N", "N", "N", "Ga", "Ga", "Ga", "Ga", "Ga", "Ga", "Ga", "N", "N", "N", "N", "N", "N", "N", "Ga", "Ga", "Ga", "Ga", "Ga", "Ga", "Ga", "N", "N", "N", "N", "N", "N", "N", "Ga", "Ga", "Ga", "Ga", "Ga", "Ga", "Er", "N", "N", "N", "N", "N", "N", "N", "Er", "Er", "Er", "Er", "Sb", "Sb", "Sb", "Sb", "Er", "Er", "Er", "Er", "Sb", "Sb", "Sb", "Sb", "Er", "Er", "Er", "Er"], "cartesian_positions_angstrom": [[-1.894, 5.429, -13.591], [2.112, 4.596, -13.649], [-0.72, 1.796, -13.881], [-4.926, 2.976, -13.342], [4.776, 4.991, -12.642], [1.645, 2.61, -11.352], [-1.746, 2.773, -11.212], [0.043, 5.737, -11.287], [3.208, 3.648, -10.081], [-1.569, 6.47, -9.936], [-1.627, 0.843, -10.098], [-4.801, 2.823, -10.649], [0.008, 3.712, -10.316], [1.624, 6.551, -9.973], [-6.351, 3.664, -9.938], [-3.27, 3.745, -9.979], [3.084, 5.507, -10.432], [-3.107, 5.544, -10.433], [6.486, 5.539, -10.662], [0.006, 3.693, -8.321], [1.569, 6.466, -8.044], [-6.37, 3.696, -8.048], [-3.19, 3.667, -8.05], [3.187, 5.514, -7.479], [-1.596, 8.296, -7.429], [-3.192, 5.52, -7.435], [1.561, 2.791, -7.484], [0.006, 5.485, -7.468], [-1.561, 2.76, -7.521], [-1.584, 0.91, -8.123], [3.176, 3.651, -8.081], [-1.573, 6.45, -8.028], [-4.781, 2.769, -7.4], [-4.78, 2.762, -5.47], [-3.191, 5.521, -5.489], [-1.575, 2.761, -5.545], [0.002, 5.499, -5.517], [-0.002, 0.005, -5.49], [1.578, 2.776, -5.527], [3.192, 5.52, -5.514], [-6.378, 3.695, -4.865], [3.182, 3.682, -4.87], [-3.171, 3.676, -4.869], [-1.588, 6.44, -4.869], [-1.6, 0.927, -4.873], [-0.005, 3.675, -4.862], [1.592, 6.433, -4.868], [-6.377, 3.682, -2.917], [3.188, 3.682, -2.917], [-3.188, 3.682, -2.917], [-1.594, 6.443, -2.917], [-1.594, 0.92, -2.917], [0.0, 3.682, -2.917], [1.594, 6.443, -2.917], [-4.783, 2.761, -2.277], [-3.188, 5.522, -2.277], [-1.594, 2.761, -2.277], [0.0, 5.522, -2.277], [0.0, 0.0, -2.277], [1.594, 2.761, -2.277], [3.188, 5.522, -2.277], [-4.783, 2.761, -0.32], [-3.188, 5.522, -0.32], [-1.594, 2.761, -0.32], [0.0, 5.522, -0.32], [0.0, 0.0, -0.32], [1.594, 2.761, -0.32], [3.188, 5.522, -0.32], [-6.377, 3.682, 0.32], [3.188, 3.682, 0.32], [-3.188, 3.682, 0.32], [-1.594, 6.443, 0.32], [-1.594, 0.92, 0.32], [0.0, 3.682, 0.32], [1.594, 6.443, 0.32], [-6.377, 3.682, 2.277], [3.188, 3.682, 2.277], [-3.188, 3.682, 2.277], [-1.594, 6.443, 2.277], [-1.594, 0.92, 2.277], [0.0, 3.682, 2.277], [1.594, 6.443, 2.277], [-4.783, 2.761, 2.917], [-3.188, 5.522, 2.917], [-1.594, 2.761, 2.917], [0.0, 5.522, 2.917], [0.0, 0.0, 2.917], [1.594, 2.761, 2.917], [3.188, 5.522, 2.917], [-4.781, 2.758, 4.864], [-3.182, 5.526, 4.871], [-1.597, 2.762, 4.863], [-0.008, 5.528, 4.864], [-0.007, -0.006, 4.869], [1.594, 2.767, 4.87], [3.199, 5.528, 4.868], [-6.381, 3.674, 5.477], [3.196, 3.69, 5.492], [-3.188, 3.682, 5.508], [-1.592, 6.443, 5.541], [-1.587, 0.932, 5.53], [-0.012, 3.69, 5.496], [1.594, 6.434, 5.499], [-6.401, 3.675, 7.412], [-0.011, 3.69, 7.439], [1.6, 6.412, 7.438], [3.189, 3.691, 7.442], [-3.185, 3.698, 7.456], [-1.57, 0.944, 7.494], [-1.596, 6.439, 7.514], [1.586, 2.756, 7.991], [-4.796, 2.746, 8.025], [3.209, 5.539, 8.092], [-3.213, 5.523, 8.114], [0.024, 5.506, 8.155], [-7.96, 2.763, 8.147], [-1.596, 2.8, 8.162], [-4.823, 2.662, 9.916], [3.283, 5.614, 10.039], [-3.275, 5.528, 10.088], [0.04, 5.547, 10.134], [-1.6, 8.193, 10.146], [-1.727, 2.874, 10.144], [1.483, 2.708, 10.187], [-1.633, 6.364, 10.681], [-1.526, 1.016, 10.741], [-3.371, 3.689, 10.771], [1.674, 6.426, 10.808], [3.241, 3.825, 10.794], [-6.359, 3.414, 10.927], [-0.239, 3.803, 11.171], [-4.811, 2.947, 12.59], [-1.48, 5.368, 12.662], [-0.635, 1.71, 12.704], [2.468, 4.66, 12.702], [4.933, 4.812, 14.329], [1.779, 2.197, 14.366], [-2.386, 3.302, 14.521], [0.756, 6.247, 14.496], [-3.17, 1.051, 16.311], [-7.123, 2.63, 16.235], [0.086, 3.872, 16.309], [-3.882, 5.332, 16.278], [-0.778, 1.572, 18.078], [-4.751, 3.04, 18.016], [2.45, 4.32, 18.148], [-1.463, 5.814, 18.0], [0.877, 6.337, 19.883], [4.917, 4.725, 19.902], [-2.311, 3.545, 19.732], [1.523, 1.997, 19.944]]}}], "notes_on_the_results": {"notes": ["in cell 1 one or more of the contact's atoms have at least four N neighbours, as in their nitride, which the mixed layer's thickness can miss; the barrier is that of this reacted interface", "at electron barriers under 0.29 eV the Fermi level is inside r²SCAN's own conduction band, whose electrons may hold the barrier up", "the search could add or remove atoms at the chemical potentials given, as if from a reservoir, and the interface energy includes what that gained; had the two crystals been their only source, with pure elements left over, the same cells would give 1.79 J/m², or less if those elements reacted in turn", "the bulk lattices, and any relaxation that isn't's, with its printed forces, are from older builds, which hold a lanthanide's 4f shell in the core by other PAW files: pslibrary's, with an added f projector"]}, "run_times": ["structure search with the learned potential PET-MAD (151 atoms): 809 s on 16 vCPUs (AMD EPYC).", "r²SCAN relaxation in our DFT code (151 atoms): 364 s on 16 vCPUs (Intel Xeon).", "r²SCAN single point of a contact's cell in our DFT code (151 atoms): 54 s on 32 vCPUs (AMD EPYC).", "r²SCAN single point of the bulk semiconductor in our DFT code (4 atoms): 3 s on 16 vCPUs (AMD EPYC).", "r²SCAN single points of the bulk references in our DFT code, 3 runs (2 to 4 atoms): 3 to 4 s each on 8 vCPUs (AMD EPYC).", "r²SCAN single points of the bulk references in our DFT code, 3 runs (2 to 4 atoms): 5 to 7 s each on 16 vCPUs (AMD EPYC, Intel Xeon)."]}